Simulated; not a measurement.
{"formula": "Y2MgCrO6", "space_group": "P-1", "property": "lattice thermal conductivity", "of": {"temperature_K": 300}, "method": {"name": "harmonic phonons by finite displacements in r²SCAN+U", "program": "Our DFT code for the forces and phonopy 4.13 for the interpolation, with our own scripts for the force constants and sums", "known_error": "In our tests of r²SCAN, 11 of 136 crystals with a measured structure had an imaginary mode, and in 7 crystals whose lowest mode was at 20i to 73i cm⁻¹, VASP's lay within 9 cm⁻¹ of it."}, "notes": ["Wavevectors q are in the reciprocal axes of the conventional cell.", "The remaining notes are on the crystal's structure and ground state.", "r²SCAN+U can choose the wrong magnetic order, or give one to a crystal that really has none."], "caution": "The crystal's structure or ground state is in some doubt; see the notes after the results.", "structure": {"cell": {"a": 5.314, "b": 5.381, "c": 5.362, "alpha": 91.33, "beta": 119.1, "gamma": 119.15}, "sites": [["Y", "2i", 0.4977, 0.7252, 0.2472], ["Mg", "1a", 0, 0, 0], ["Cr", "1g", 0, 0.5, 0.5], ["O", "2i", 0.1204, 0.3187, 0.8103], ["O", "2i", 0.1299, 0.3216, 0.3238], ["O", "2i", 0.4727, 0.8461, 0.7417]], "relaxed_in": "r²SCAN+U (U = 1 eV on Cr)", "starting_structure": "a calculated one from the Alexandria database"}, "values": {"conductivity_W_per_m_K": null}, "ground_state": {"method": "r²SCAN+U", "program": "our DFT code", "energy_above_hull_meV_per_atom": 54, "magnetic_order": "antiferromagnetic", "kind_of_order_is_decided_in_this_method": false}, "notes_on_the_results": {"notes": ["No conductivity was calculated, since the Boltzmann equation needs every phonon to be real.", "There are imaginary modes at 3 of the 8 wavevectors that were calculated. The lowest calculated mode is 137i cm⁻¹ at q = (1/2, 0, 0). It has 50% of its kinetic energy on O and 50% on Y, and moves the atoms mostly along c. O moves furthest. So the crystal would distort at 0 K, unless zero-point motion prevents it. Heat can make such a structure stable, which harmonic phonons can't show.", "The remaining notes are on the crystal's structure and ground state.", "Another structure of this formula, one from our own calculations in space group P2_1/c, lies 51 meV per atom below the crystal.", "The magnetic order is undecided, since the lowest states are too close to rank with confidence.", "The gap depends on the order: in r²SCAN+U and on the same k-points, another state, with a net moment of 2.0 μB per formula unit, has a gap that is 0.29 eV narrower.", "In our tests on oxides of tetravalent or pentavalent Cr, so narrow a gap in r²SCAN with a U was typically a quarter of HSE06's. So it may be several times too narrow, though the only one that we could set against measurement was too wide."]}, "run_times": {"this_property": ["Our DFT code, r²SCAN+U single point, 151 runs (spin-polarised): from 34 s (20 atoms, 256 k-points) to 2.5 min (40 atoms, 128 k-points) on 16 vCPUs, summing to 3.6 h.", "Our DFT code, PBEsol+U single point, 4 runs (20 atoms, spin-polarised): from 7 s (60 k-points) to 22 s (196 k-points) on 16 vCPUs (AMD EPYC), summing to 57 s.", "Our DFT code, PBEsol+U single point, 2 runs (20 atoms, 24 k-points, spin-polarised, light settings): 7 to 12 s each on 4 vCPUs (AMD EPYC).", "Our DFT code, PBEsol+U search for the lowest filling of the orbitals, 2 runs (20 atoms, 12 k-points, spin-polarised, light settings): 6 to 66 s each on 4 vCPUs (AMD EPYC).", "Our DFT code, PBEsol+U relaxation (20 atoms, 96 k-points, spin-polarised, 6 steps): 26 s on 16 vCPUs (AMD EPYC).", "Our DFT code, PBEsol+U single point with band energies, 2 runs (20 atoms, 196 k-points, spin-polarised): 21 s (bands at 53 k-points) and 34 s (bands at 286 k-points) on 16 vCPUs (AMD EPYC).", "Our DFT code, PBEsol+U DFPT permittivity and Born charges with their ground state (20 atoms, 108 k-points, further k-points of its own for the field's response, spin-polarised): 75 s on 16 vCPUs (AMD EPYC).", "phonopy, phonon spectrum and thermal properties from given force constants (10 atoms): 8 s on 4 vCPUs (AMD EPYC).", "phonopy, phonon density of states from given force constants (10 atoms): 4 s on 4 vCPUs (AMD EPYC).", "Together these used 58 vCPU-hours."]}}